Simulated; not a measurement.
{"material": "Sr₅Ge₃ on AlAs(110)", "family": "metallic compounds on III–V and II–VI semiconductors", "design": {"semiconductor": "AlAs", "face": "(110)", "contact": "Sr5Ge3"}, "name": "Sr₅Ge₃ on AlAs(110)", "semiconductor": "AlAs", "semiconductor_face": "(110)", "contact": "Sr5Ge3", "contact_structure": "relaxed from COD 8101451", "contact_space_group": "I4/mcm", "spin": "none, so any magnetic order is left out", "terminating_element": null, "segregated_element": null, "method": "Periodic cells of alternating semiconductor and contact, each with two interfaces and its own orientation of the contact, which takes the strain. The learned potential PET-MAD chose each cell's endings and arrangement. Our DFT code then relaxed all but the semiconductor's middle in r²SCAN (PAW, 480 eV). A barrier joins r²SCAN's Fermi level to the bulk's HSE06 band edges through the electrostatic potential in that middle, with spin–orbit coupling in the valence edge. It and the interface energy are means of the cell's two interfaces. The interface energy is against the bulk semiconductor and the strained contact, whose strain energy is the learned potential's, at the chemical potentials given, which are in the middle of any range that is left free, and against the pure element for any added atoms. That with no reservoir has each cell at the potentials that favour it least, of those that the two crystals allow. A relaxation has settled once its forces are under 0.12 eV/Å and the next step promises under 0.03 eV, or once they are under 0.35 eV/Å and two steps have gained under 0.03 eV.", "check_against_measurements": {"summary": "This method failed its comparison with measurements on such contacts. Against 47 published barriers of cleanly laid contacts on III–V crystals, nearly all pure metals and two on an antimony-covered face, it was 0.30 eV off (root mean square), and 0.19 eV too low on average. The difference between two contacts on one crystal was 0.22 eV off, which is worse than the 0.17 eV of predicting none, though the difference between two semiconductors under one metal did beat that. These compounds, the ordered alloys and interface energies are unchecked. So these values are this method's, and aren't known to be a real contact's.", "properties": {}}, "notes": ["arsenic's chemical potential is against its layers as r²SCAN relaxed them, which lie much further apart than in grey arsenic", "every interface is clean and at 0 K; the search lets the outer 3 to 4 Å of each crystal mix, which for a reactive metal can take up most or all of the contact, as that may be only 11 Å thick", "the search is short and can miss the lowest arrangement, and the barriers have no image lowering or band bending", "the k-mesh is shifted to leave out the zone's centre, so states at a band's very edge aren't sampled; a negative barrier means that the Fermi level lies in the band, and its size is rough", "VASP supplied the band edges' small steps from the k-mesh to the true extrema, and the spin–orbit shift"], "caution": "Some of these results are doubtful; see the notes after them.", "electron_barrier_eV": 0.93, "hole_barrier_eV": 1.06, "hse06_band_gap_eV": 1.99, "interface_energy_J_per_m2": 0.01, "interface_energy_with_no_reservoir_J_per_m2": 0.23, "values_are": "means over the cells", "cells_without_a_result": 0, "barrier_standard_error_eV": 0.14, "barrier_standard_error_is": "from the 0.14 eV by which such a contact's cells usually scatter", "chemical_potentials_against_the_elements_eV": {"Al": -0.63, "As": -0.63, "Sr": -0.53, "Ge": -0.89}, "cells": [{"contact_face": "(110)", "contact_strains_percent": [1.5, -1.6], "area_angstrom2": 91.1, "formula": "Al56As58Ge16Sr29", "electron_barrier_eV": 0.93, "hole_barrier_eV": 1.06, "interface_energy_J_per_m2": 0.01, "k_mesh": [4, 4, 1], "largest_force_eV_per_angstrom": 0.057, "relaxation_settled": true, "thickest_mixed_layer_angstrom": 2.0, "contact_atoms": 45, "contact_atoms_over_3.6_angstrom_from_the_semiconductors": 26, "structure_from_the_learned_potential": {"lattice_angstrom": [[8.028, 5.676, 0.0], [-8.028, 5.676, 0.0], [-2.277, -2.855, 44.659]], "species": ["Ge", "Ge", "Sr", "Sr", "Sr", "Sr", "As", "Ge", "Al", "As", "Sr", "Sr", "Sr", "Al", "As", "As", "Al", "As", "Al", "As", "As", "Al", "As", "Al", "Al", "As", "Al", "As", "As", "As", "Al", "Al", "Al", "Al", "As", "Al", "Al", "Al", "Al", "As", "As", "As", "As", "Al", "As", "Al", "As", "Al", "As", "Al", "As", "Al", "As", "Al", "As", "Al", "As", "Al", "As", "Al", "As", "Al", "As", "Al", "As", "Al", "As", "Al", "As", "Al", "As", "Al", "As", "Al", "As", "Al", "As", "Al", "As", "Al", "As", "Al", "As", "Al", "As", "Al", "As", "Al", "As", "Al", "As", "Al", "As", "Al", "As", "Al", "As", "Al", "As", "As", "As", "As", "As", "Al", "Al", "Al", "Al", "Al", "Al", "Al", "As", "Al", "As", "As", "As", "Al", "As", "As", "As", "Al", "Al", "As", "Sr", "Sr", "Al", "Ge", "As", "Sr", "Sr", "Sr", "Sr", "Ge", "Ge", "Ge", "Sr", "Sr", "Ge", "Ge", "Sr", "Sr", "Sr", "Sr", "Ge", "Sr", "Sr", "Sr", "Sr", "Ge", "Ge", "Ge", "Sr", "Sr", "Ge", "Ge", "Sr", "Sr", "Sr", "Sr", "Ge"], "cartesian_positions_angstrom": [[-3.787, 3.421, -18.039], [-3.704, 5.892, -18.084], [2.027, 2.677, -18.126], [-1.325, 7.823, -17.952], [2.442, 6.591, -17.38], [-1.441, 1.265, -17.224], [-0.035, 4.778, -16.641], [4.747, 4.175, -16.395], [-3.834, 7.309, -15.972], [-6.246, 6.286, -15.663], [-3.248, 4.24, -15.12], [0.071, 9.477, -15.011], [1.909, 3.554, -14.635], [-0.049, 5.9, -14.392], [2.147, 7.197, -14.239], [-2.033, 7.242, -14.232], [4.302, 5.741, -14.21], [-1.778, 1.553, -14.095], [0.621, 0.862, -13.416], [3.897, 4.194, -12.184], [-0.047, 4.405, -12.176], [-2.049, 8.557, -12.125], [-4.028, 4.357, -12.149], [2.137, 8.496, -12.05], [-2.05, 2.914, -12.019], [0.102, 10.007, -12.067], [1.726, 2.665, -11.793], [-2.01, 7.149, -10.096], [6.031, 7.073, -10.075], [2.022, 7.086, -10.057], [4.002, 5.648, -10.118], [-0.007, 5.73, -10.097], [-3.975, 5.638, -10.084], [0.004, 11.331, -9.965], [-5.999, 7.037, -9.821], [-2.008, 2.82, -8.04], [2.035, 8.508, -8.034], [-2.021, 8.506, -8.032], [2.003, 2.904, -7.948], [-0.022, 4.284, -8.078], [4.025, 4.28, -8.061], [-3.993, 4.261, -8.042], [-0.001, 9.89, -8.006], [-4.014, 5.676, -6.021], [2.007, 7.095, -6.021], [0.0, 0.0, -6.021], [-2.007, 7.095, -6.021], [0.0, 5.676, -6.021], [-2.007, 1.419, -6.021], [4.014, 5.676, -6.021], [2.007, 1.419, -6.021], [-2.007, 8.514, -4.014], [-4.014, 4.257, -4.014], [2.007, 2.838, -4.014], [0.0, 9.934, -4.014], [2.007, 8.514, -4.014], [0.0, 4.257, -4.014], [-2.007, 2.838, -4.014], [4.014, 4.257, -4.014], [0.0, 0.0, -2.007], [-2.007, 7.095, -2.007], [4.014, 5.676, -2.007], [2.007, 1.419, -2.007], [-4.014, 5.676, -2.007], [2.007, 7.095, -2.007], [0.0, 5.676, -2.007], [-2.007, 1.419, -2.007], [2.007, 2.838, 0.0], [0.0, 9.934, 0.0], [-2.007, 2.838, 0.0], [4.014, 4.257, 0.0], [-2.007, 8.514, 0.0], [-4.014, 4.257, 0.0], [2.007, 8.514, 0.0], [0.0, 4.257, 0.0], [4.014, 5.676, 2.007], [2.007, 1.419, 2.007], [0.0, 5.676, 2.007], [-2.007, 1.419, 2.007], [0.0, 0.0, 2.007], [-2.007, 7.095, 2.007], [-4.014, 5.676, 2.007], [2.007, 7.095, 2.007], [-2.007, 2.838, 4.014], [4.014, 4.257, 4.014], [2.007, 8.514, 4.014], [0.0, 4.257, 4.014], [2.007, 2.838, 4.014], [0.0, 9.934, 4.014], [-2.007, 8.514, 4.014], [-4.014, 4.257, 4.014], [0.0, 5.676, 6.021], [-2.007, 1.419, 6.021], [-4.014, 5.676, 6.021], [2.007, 7.095, 6.021], [4.014, 5.676, 6.021], [2.007, 1.419, 6.021], [0.0, 0.0, 6.021], [-2.007, 7.095, 6.021], [-0.004, 4.204, 7.98], [4.018, 4.23, 8.003], [-4.027, 4.26, 8.039], [0.006, 9.968, 8.079], [-1.967, 8.53, 7.98], [2.01, 2.807, 8.032], [-2.042, 2.83, 8.048], [1.993, 8.496, 8.082], [3.922, 5.724, 9.921], [0.143, 5.607, 9.94], [-4.012, 5.672, 10.048], [-1.929, 7.032, 9.967], [-0.063, 11.413, 10.095], [-6.024, 7.064, 10.059], [5.959, 7.156, 10.12], [1.969, 7.188, 10.176], [-2.033, 9.024, 11.299], [3.959, 4.325, 11.973], [0.136, 4.335, 12.044], [-3.715, 4.564, 12.156], [2.055, 2.774, 12.068], [-1.83, 2.947, 12.174], [-0.228, 10.267, 12.292], [3.531, 7.2, 12.916], [0.101, 7.234, 13.036], [-5.919, 4.565, 13.242], [-5.607, 6.996, 14.108], [-2.091, 2.044, 14.469], [4.246, 3.862, 15.042], [0.259, 3.722, 15.076], [-3.408, 5.055, 15.269], [-0.222, 11.184, 15.359], [1.95, 8.792, 15.382], [1.946, 6.267, 15.467], [2.227, 1.746, 16.594], [-0.238, 7.462, 17.427], [4.49, 7.432, 17.156], [-1.911, 4.663, 18.316], [6.062, 4.602, 18.195], [2.166, 4.675, 18.186], [-5.85, 4.594, 18.189], [-3.666, 7.468, 19.004], [-0.131, 1.813, 18.976], [2.085, 7.467, 19.783], [-0.152, 9.516, 21.061], [-3.656, 3.809, 21.066], [4.345, 5.449, 21.079], [-0.131, 5.424, 21.095], [-5.931, 6.195, 21.052], [2.118, 3.089, 21.091], [2.096, 7.439, 22.38], [-0.121, 1.852, 23.131], [-3.69, 7.496, 23.201], [6.135, 4.65, 23.865], [-1.957, 4.65, 23.875], [-5.899, 4.595, 23.856], [2.146, 4.63, 24.035], [4.515, 7.383, 24.939], [-0.314, 7.426, 24.836], [2.18, 1.804, 25.672]]}, "structure_relaxed_in_r2scan": {"lattice_angstrom": [[8.028, 5.676, 0.0], [-8.028, 5.676, 0.0], [-2.286, -2.857, 44.655]], "species": ["Ge", "Ge", "Sr", "Sr", "Sr", "Sr", "As", "Ge", "Al", "As", "Sr", "Sr", "Sr", "Al", "As", "As", "Al", "As", "Al", "As", "As", "Al", "As", "Al", "Al", "As", "Al", "As", "As", "As", "Al", "Al", "Al", "Al", "As", "Al", "Al", "Al", "Al", "As", "As", "As", "As", "Al", "As", "Al", "As", "Al", "As", "Al", "As", "Al", "As", "Al", "As", "Al", "As", "Al", "As", "Al", "As", "Al", "As", "Al", "As", "Al", "As", "Al", "As", "Al", "As", "Al", "As", "Al", "As", "Al", "As", "Al", "As", "Al", "As", "Al", "As", "Al", "As", "Al", "As", "Al", "As", "Al", "As", "Al", "As", "Al", "As", "Al", "As", "Al", "As", "As", "As", "As", "As", "Al", "Al", "Al", "Al", "Al", "Al", "Al", "As", "Al", "As", "As", "As", "Al", "As", "As", "As", "Al", "Al", "As", "Sr", "Sr", "Al", "Ge", "As", "Sr", "Sr", "Sr", "Sr", "Ge", "Ge", "Ge", "Sr", "Sr", "Ge", "Ge", "Sr", "Sr", "Sr", "Sr", "Ge", "Sr", "Sr", "Sr", "Sr", "Ge", "Ge", "Ge", "Sr", "Sr", "Ge", "Ge", "Sr", "Sr", "Sr", "Sr", "Ge"], "cartesian_positions_angstrom": [[-3.802, 3.43, -18.025], [-3.701, 5.901, -18.089], [2.034, 2.672, -18.143], [-1.313, 7.809, -17.942], [2.472, 6.603, -17.375], [-1.458, 1.255, -17.224], [-0.031, 4.792, -16.63], [4.739, 4.182, -16.403], [-3.843, 7.295, -15.965], [-6.245, 6.279, -15.644], [-3.187, 4.253, -15.117], [0.056, 9.462, -15.0], [1.929, 3.566, -14.656], [-0.048, 5.915, -14.392], [2.128, 7.185, -14.216], [-2.036, 7.232, -14.225], [4.297, 5.742, -14.213], [-1.783, 1.542, -14.073], [0.614, 0.868, -13.412], [3.897, 4.189, -12.177], [-0.055, 4.413, -12.174], [-2.047, 8.548, -12.133], [-4.024, 4.348, -12.139], [2.129, 8.504, -12.058], [-2.049, 2.908, -12.015], [0.097, 10.012, -12.062], [1.724, 2.692, -11.79], [-2.013, 7.15, -10.089], [6.029, 7.07, -10.062], [2.018, 7.091, -10.057], [3.998, 5.647, -10.126], [-0.01, 5.73, -10.103], [-3.975, 5.636, -10.092], [0.006, 11.331, -9.968], [-5.999, 7.036, -9.827], [-2.009, 2.82, -8.042], [2.034, 8.506, -8.041], [-2.024, 8.506, -8.037], [2.002, 2.897, -7.958], [-0.022, 4.286, -8.074], [4.021, 4.283, -8.058], [-3.995, 4.264, -8.037], [-0.002, 9.892, -8.0], [-4.014, 5.676, -6.021], [2.007, 7.095, -6.021], [0.0, 0.0, -6.021], [-2.007, 7.095, -6.021], [0.0, 5.676, -6.021], [-2.007, 1.419, -6.021], [4.014, 5.676, -6.021], [2.007, 1.419, -6.021], [-2.007, 8.514, -4.014], [-4.014, 4.257, -4.014], [2.007, 2.838, -4.014], [0.0, 9.934, -4.014], [2.007, 8.514, -4.014], [0.0, 4.257, -4.014], [-2.007, 2.838, -4.014], [4.014, 4.257, -4.014], [0.0, 0.0, -2.007], [-2.007, 7.095, -2.007], [4.014, 5.676, -2.007], [2.007, 1.419, -2.007], [-4.014, 5.676, -2.007], [2.007, 7.095, -2.007], [0.0, 5.676, -2.007], [-2.007, 1.419, -2.007], [2.007, 2.838, 0.0], [0.0, 9.934, 0.0], [-2.007, 2.838, 0.0], [4.014, 4.257, 0.0], [-2.007, 8.514, 0.0], [-4.014, 4.257, 0.0], [2.007, 8.514, 0.0], [0.0, 4.257, 0.0], [4.014, 5.676, 2.007], [2.007, 1.419, 2.007], [0.0, 5.676, 2.007], [-2.007, 1.419, 2.007], [0.0, 0.0, 2.007], [-2.007, 7.095, 2.007], [-4.014, 5.676, 2.007], [2.007, 7.095, 2.007], [-2.007, 2.838, 4.014], [4.014, 4.257, 4.014], [2.007, 8.514, 4.014], [0.0, 4.257, 4.014], [2.007, 2.838, 4.014], [0.0, 9.934, 4.014], [-2.007, 8.514, 4.014], [-4.014, 4.257, 4.014], [0.0, 5.676, 6.021], [-2.007, 1.419, 6.021], [-4.014, 5.676, 6.021], [2.007, 7.095, 6.021], [4.014, 5.676, 6.021], [2.007, 1.419, 6.021], [0.0, 0.0, 6.021], [-2.007, 7.095, 6.021], [-0.01, 4.205, 7.971], [4.02, 4.227, 7.993], [-4.025, 4.266, 8.032], [0.013, 9.965, 8.056], [-1.963, 8.528, 7.994], [2.006, 2.809, 8.038], [-2.043, 2.825, 8.06], [2.001, 8.497, 8.089], [3.931, 5.708, 9.926], [0.143, 5.609, 9.935], [-4.011, 5.67, 10.056], [-1.926, 7.044, 9.987], [-0.06, 11.401, 10.08], [-6.026, 7.063, 10.046], [5.962, 7.142, 10.115], [1.978, 7.182, 10.158], [-2.021, 9.04, 11.337], [3.961, 4.318, 11.981], [0.143, 4.317, 12.009], [-3.717, 4.542, 12.148], [2.066, 2.764, 12.077], [-1.826, 2.957, 12.173], [-0.188, 10.27, 12.271], [3.527, 7.203, 12.924], [0.082, 7.228, 13.058], [-5.914, 4.563, 13.259], [-5.501, 7.001, 14.139], [-2.074, 2.056, 14.467], [4.232, 3.888, 15.088], [0.305, 3.723, 15.04], [-3.382, 5.028, 15.264], [-0.191, 11.219, 15.365], [1.921, 8.804, 15.397], [1.907, 6.283, 15.455], [2.202, 1.783, 16.627], [-0.26, 7.473, 17.44], [4.477, 7.454, 17.145], [-1.938, 4.667, 18.368], [6.047, 4.617, 18.2], [2.141, 4.69, 18.185], [-5.835, 4.611, 18.187], [-3.68, 7.484, 19.011], [-0.142, 1.818, 18.972], [2.078, 7.481, 19.792], [-0.176, 9.518, 21.054], [-3.658, 3.81, 21.07], [4.34, 5.46, 21.064], [-0.156, 5.43, 21.1], [-5.948, 6.198, 21.074], [2.104, 3.09, 21.091], [2.087, 7.441, 22.362], [-0.137, 1.861, 23.139], [-3.698, 7.491, 23.203], [6.106, 4.659, 23.845], [-1.975, 4.645, 23.853], [-5.892, 4.585, 23.86], [2.174, 4.639, 24.032], [4.51, 7.406, 24.95], [-0.319, 7.425, 24.806], [2.192, 1.797, 25.674]]}}], "notes_on_the_results": {"notes": ["in its cell the two crystals have mixed, so the interface isn't abrupt: the barrier there is that of the mixed layer found, and not of the contact's own crystal and face, and the interface energy includes the heat of that reaction, as far as this thin cell and short search let it go", "the search could add or remove atoms at the chemical potentials given, as if from a reservoir, and the interface energy includes what that gained; had the two crystals been their only source, with pure elements left over, the same cells would give 0.23 J/m², or less if those elements reacted in turn"]}, "run_times": ["structure search with the learned potential PET-MAD (159 atoms): 707 s on 16 vCPUs (AMD EPYC).", "r²SCAN relaxation in our DFT code (159 atoms): 152 s on 16 vCPUs (AMD EPYC).", "r²SCAN single point in our DFT code (159 atoms): 385 s on 60 vCPUs (AMD EPYC)."]}